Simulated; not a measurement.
{"subject": "A step of wet etching: the Si–N bond of Si(NH₂)₂F–NHSiH₃, attacked in water by OH⁻, with 4 further water molecules", "context": "The cluster is a free molecule that stands for one site of silicon nitride, with no lattice to hold it. The etchant is met in TMAH, KOH and ammonia baths. Clusters and etchants are crossed systematically, so this needn't be a workable etch, and one step's rate isn't a film's etch rate.", "cluster_smiles": "N[Si:1](N)(F)[NH:2][SiH3]", "etchant_smiles": "[OH-:3]", "numbered_atoms": "1 is the centre, 2 leaves it, and 3 or an atom like it attacks. Protons on N, O, S and halogens are free to move, so the names are of the starting forms.", "total_charge": -1, "method": {"search": "A learned potential (OrbMol-v2), with a correction for the solvent that we fitted to DFT, searched at random for the complexes, intermediates and saddles, with protons passing directly or by way of the other molecules. It kept only paths on which the named etchant breaks the named bond, though a water may bind the centre too, and which leave the cluster's other bonds whole. So an attack by another of the molecules, on another bond or on a capping group may be faster. Most of that search ran on a quicker network that we taught to copy the potential, which then refined the lowest. All structures are closed shells, so no path by way of radicals, or of the solid's own electrons and holes, was searched.", "structures_and_vibrations": "B3LYP-D4 in PySCF, in a C-PCM continuum of water with SMD's radii (but at least 2 Å for metals), then converged the lowest candidates, followed each saddle downhill to both its ends by relaxations in short steps, and gave the vibrations, by differences of its forces. Its basis is def2-SVP on H to F, and def2-TZVP on heavier atoms without the main groups' f functions, with diffuse functions on N, chalcogens and halogens. Every structure, vibration and energy here is from DFT or beyond. ", "energies": "Final energies are single points by PySCF, in the def2-TZVPD basis with density fitting, in SMD's continuum of water at 25 °C, with SMD18's radii for Br and I and at least 2 Å for each metal. Elements past Kr have def2's scalar-relativistic core potentials, and there is no other relativity, no spin–orbit coupling and no counterpoise correction. The second continuum is C-PCM, with 1.2 times the van der Waals radii (1.32 Å for H, and at least 2.4 Å for metals) and no surface tensions. The values in a vacuum are on the same structures. There most ions with two or more negative charges don't bind their last electrons, which only the basis holds in. CCSD(T) is a composite estimate of its basis limit in a vacuum, with ωB97M-V's solvation energy added: Hartree–Fock in quadruple zeta, MP2's correlation extrapolated from triple and quadruple zeta (both by PySCF), and Psi4's DLPNO-CCSD(T) less its local MP2 in triple zeta, with its normal cut-offs, but for a tight one on pairs and looser ones on triples. The bases are jun-cc-pV(n+d)Z for H, B to F and Al to Cl, cc-pwCVnZ for the d block, and aug-cc-pwCVnZ less its highest diffuse shell for the heavier p block, with core potentials from Cu on. The d block's outer cores and the heavier p block's d shells are correlated, and other cores are frozen. On 14 small reactions of ours, the local approximation was 0.014 eV (0.6% of their mean size) from canonical CCSD(T) on average, and at most 0.04 eV (3%), and bound every complex a little too weakly.", "charges_and_bond_orders": "Charges, Wiberg's bond orders (both in intrinsic atomic orbitals) and frontier levels are ωB97M-V's in SMD. Atoms are numbered by their lines in that point's own structure, and angles are in degrees.", "free_energies": "A free energy adds to each method's energy the zero-point and thermal terms of a rigid rotor and harmonic oscillator, with Grimme's free-rotor entropy for soft modes, at 1 mol/L. Each state is the lowest arrangement that was found for it, with no symmetry number or entropy of conformers, so values are for one bond. Changes of conformer and of hydrogen bonds, the moves of protons away from an intermediate's centre or within the reactants' and products' complexes, and a metal's uptake of water are all taken to be fast.", "barriers_and_rates": "The barrier is the largest rise in free energy along the path, from the separate reactants, their complex, or any intermediate that is reached before that rise's top. B3LYP-D4, with estimated thermal terms, judges which minima off the path are so reached. But where such a minimum seemed deep enough to raise the barrier, and its way in lay within about 30 kJ/mol of that top, ωB97M-V at 25 °C settles it for all methods. Every method's barrier is along the path that is lowest by ωB97M-V, which needn't be its own lowest. Rates are Eyring's, with no tunnelling or recrossing. The continuum is that of pure water at 25 °C at every temperature, which is a rough stand-in for a hot or concentrated bath, and its own entropy is counted in the energy. Bringing molecules together costs a gas's entropy here, so a barrier from the separate reactants probably grows too fast with temperature, by roughly 15 kJ/mol in 100 K, and these rates give no reliable activation energy."}, "known_errors": "These calculations missed their check against measurements, in every method. On 31 measured rates of molecules in water, ωB97M-V's barriers are 13 kJ/mol (17%) off on average, which is over a hundredfold in rate. It orders 49 of 53 clearly different pairs of molecules' rates rightly, but its differences are about as far off as the measured ones are large. Against 19 etch rates of Si, Ge and their compounds, each taken as one site's barrier, it's 27 kJ/mol (30%) off, and orders only 16 of 21 clear pairs rightly, so it doesn't predict selectivities. Its 22 activation energies are 30 kJ/mol (51%) too low on average. No molecule tested an oxidation, fluoride's attack on Si, or any bond of Si or Ge but Si–O, and nothing tested HfO₂, ZrO₂, a low-k film or any III–V compound but AlN. For Si–N bonds, ωB97M-V's barriers are 38 kJ/mol (40%) too low on average against six etch rates of silicon nitride, and they wrongly make it faster than silica in dilute HF. Water's own path also runs in such a bath, so a barrier above water's doesn't mean that this etchant slows the step. In our own tests, three new searches in place of the one, with an earlier and less thorough way of following them up, moved 102 barriers by 4 kJ/mol (6%) on average, 13 of them by over 10, and by at most 26. Converging and vibrating the structures again in a triple-zeta basis on every atom moved 21 smaller cases' barriers by 1.2 kJ/mol (1.4%) on average, and by at most 4. The forces leave out the grid's response. Adding it, on a finer grid, moved 34 structures' free energies by 0.3 kJ/mol on average (0.4% of a typical barrier), and by at most 3.", "separate_reactants": {"about": "The zero of every level is the cluster alone at 1 mol/L, and the etchant together with its waters at 1 mol/L, each in the continuum. The etchant's waters are arranged as in a further search, for forms with fewer hydrogen bonds, whose softer vibrations lower the free energy. ", "cluster": {"centre": "Si2", "centre's_charge": 1.85, "centre's_neighbours": [{"atoms": "Si2–N5", "group": "NH(Si), which leaves", "length_ang": 1.715, "bond_order": 0.76, "charge": -1.21, "hydrogen_bonds_accepted": 0}, {"atoms": "Si2–N1", "group": "NH₂", "length_ang": 1.704, "bond_order": 0.82, "charge": -1.06, "hydrogen_bonds_accepted": 0, "angle_from_the_leaving_atom": 121}, {"atoms": "Si2–N3", "group": "NH₂", "length_ang": 1.691, "bond_order": 0.86, "charge": -1.05, "hydrogen_bonds_accepted": 0, "angle_from_the_leaving_atom": 106}, {"atoms": "Si2–F4", "group": "F", "length_ang": 1.635, "bond_order": 0.59, "charge": -0.6, "hydrogen_bonds_accepted": 0, "angle_from_the_leaving_atom": 104}], "highest_filled_eV": -9.524, "lowest_empty_eV": 0.815}, "etchant_with_its_waters": {"molecules": "OH⁻ + 4 H₂O", "highest_filled_eV": -9.997}}, "mechanism": "associative: the centre takes a new group, and the bond breaks afterwards", "lowest_path_found": [{"point": "the reactants' complex", "molecules": "Si₂H₈N₃F + OH⁻ + 4 H₂O", "free_energy_at_25_C_kJ_per_mol": {"ωB97M-V": 30.2, "PBE0-D3(BJ)": 25.4, "r²SCAN-D4": 23.8, "LC-ωPBE-D3(BJ)": 33.0, "ωB97M-V in C-PCM": 33.1}, "energy_without_thermal_terms_by_ωB97M-V_kJ_per_mol": -42.6, "centre": "Si2", "centre's_charge": 1.85, "centre's_neighbours": [{"atoms": "Si2–N5", "group": "NH(Si), which leaves", "length_ang": 1.697, "bond_order": 0.81, "charge": -1.2, "hydrogen_bonds_accepted": 0}, {"atoms": "Si2–N1", "group": "NH₂", "length_ang": 1.715, "bond_order": 0.8, "charge": -1.03, "hydrogen_bonds_accepted": 1, "angle_from_the_leaving_atom": 114}, {"atoms": "Si2–N3", "group": "NH₂", "length_ang": 1.709, "bond_order": 0.82, "charge": -1.03, "hydrogen_bonds_accepted": 1, "angle_from_the_leaving_atom": 113}, {"atoms": "Si2–F4", "group": "F", "length_ang": 1.639, "bond_order": 0.59, "charge": -0.59, "hydrogen_bonds_accepted": 0, "angle_from_the_leaving_atom": 103}]}, {"point": "saddle 1", "what": "Between the two ends of its descents, Si2–O10 forms.", "unstable_mode_per_cm": "101i", "that_mode_mostly_changes": ["Si2–O10"], "free_energy_at_25_C_kJ_per_mol": {"ωB97M-V": 58.9, "PBE0-D3(BJ)": 56.0, "r²SCAN-D4": 52.5, "LC-ωPBE-D3(BJ)": 64.1, "ωB97M-V in C-PCM": 59.5}, "energy_without_thermal_terms_by_ωB97M-V_kJ_per_mol": -11.4, "centre": "Si2", "centre's_charge": 1.84, "centre's_neighbours": [{"atoms": "Si2–N5", "group": "NH(Si), which leaves", "length_ang": 1.711, "bond_order": 0.79, "charge": -1.2, "hydrogen_bonds_accepted": 0}, {"atoms": "Si2–N1", "group": "NH₂", "length_ang": 1.723, "bond_order": 0.78, "charge": -1.02, "hydrogen_bonds_accepted": 1, "angle_from_the_leaving_atom": 121}, {"atoms": "Si2–N3", "group": "NH₂", "length_ang": 1.725, "bond_order": 0.78, "charge": -1.01, "hydrogen_bonds_accepted": 1, "angle_from_the_leaving_atom": 115}, {"atoms": "Si2–F4", "group": "F", "length_ang": 1.645, "bond_order": 0.58, "charge": -0.6, "hydrogen_bonds_accepted": 0, "angle_from_the_leaving_atom": 101}, {"atoms": "Si2–O10", "group": "OH", "length_ang": 2.87, "bond_order": 0.08, "charge": -0.98, "hydrogen_bonds_accepted": 2, "angle_from_the_leaving_atom": 82}], "other_imaginary_modes_counted_as_real_per_cm": ["21i"]}, {"point": "intermediate 1", "what": "an adduct", "molecules": "Si₂H₉N₃OF⁻ + 4 H₂O", "free_energy_at_25_C_kJ_per_mol": {"ωB97M-V": -7.9, "PBE0-D3(BJ)": -6.1, "r²SCAN-D4": -9.5, "LC-ωPBE-D3(BJ)": -5.6, "ωB97M-V in C-PCM": -9.3}, "energy_without_thermal_terms_by_ωB97M-V_kJ_per_mol": -96.7, "centre": "Si2", "centre's_charge": 1.78, "centre's_neighbours": [{"atoms": "Si2–N5", "group": "NH(Si), which leaves", "length_ang": 1.746, "bond_order": 0.72, "charge": -1.18, "hydrogen_bonds_accepted": 0}, {"atoms": "Si2–N1", "group": "NH₂", "length_ang": 1.768, "bond_order": 0.71, "charge": -0.99, "hydrogen_bonds_accepted": 1, "angle_from_the_leaving_atom": 119}, {"atoms": "Si2–N3", "group": "NH₂", "length_ang": 1.767, "bond_order": 0.71, "charge": -0.99, "hydrogen_bonds_accepted": 1, "angle_from_the_leaving_atom": 119}, {"atoms": "Si2–F4", "group": "F", "length_ang": 1.772, "bond_order": 0.43, "charge": -0.66, "hydrogen_bonds_accepted": 0, "angle_from_the_leaving_atom": 88}, {"atoms": "Si2–O10", "group": "OH", "length_ang": 1.8, "bond_order": 0.51, "charge": -0.88, "hydrogen_bonds_accepted": 2, "angle_from_the_leaving_atom": 90}]}, {"point": "saddle 2", "what": "Between the two ends of its descents, H27 moves from O9 to N5.", "unstable_mode_per_cm": "996i", "that_mode_mostly_changes": ["O9–H27", "N5–H27"], "free_energy_at_25_C_kJ_per_mol": {"ωB97M-V": 29.0, "PBE0-D3(BJ)": 24.9, "r²SCAN-D4": 16.8, "LC-ωPBE-D3(BJ)": 29.6, "ωB97M-V in C-PCM": 25.4}, "energy_without_thermal_terms_by_ωB97M-V_kJ_per_mol": -53.3, "centre": "Si2", "centre's_charge": 1.79, "centre's_neighbours": [{"atoms": "Si2–N5", "group": "NH₂(Si), which leaves", "length_ang": 1.932, "bond_order": 0.48, "charge": -1.04, "hydrogen_bonds_accepted": 0}, {"atoms": "Si2–N1", "group": "NH₂", "length_ang": 1.727, "bond_order": 0.81, "charge": -1.04, "hydrogen_bonds_accepted": 0, "angle_from_the_leaving_atom": 92}, {"atoms": "Si2–N3", "group": "NH₂", "length_ang": 1.757, "bond_order": 0.72, "charge": -1.01, "hydrogen_bonds_accepted": 1, "angle_from_the_leaving_atom": 92}, {"atoms": "Si2–F4", "group": "F", "length_ang": 1.748, "bond_order": 0.46, "charge": -0.67, "hydrogen_bonds_accepted": 0, "angle_from_the_leaving_atom": 176}, {"atoms": "Si2–O7", "group": "OH", "length_ang": 1.707, "bond_order": 0.64, "charge": -0.88, "hydrogen_bonds_accepted": 1, "angle_from_the_leaving_atom": 87}], "other_changing_bonds": [{"atoms": "N5–H27", "length_ang": 1.25, "bond_order": 0.48}, {"atoms": "O9–H27", "length_ang": 1.28, "bond_order": 0.38}]}, {"point": "intermediate 2", "what": "an adduct", "molecules": "Si₂H₁₀N₃OF + OH⁻ + 3 H₂O", "free_energy_at_25_C_kJ_per_mol": {"ωB97M-V": 26.9, "PBE0-D3(BJ)": 27.3, "r²SCAN-D4": 20.1, "LC-ωPBE-D3(BJ)": 29.7, "ωB97M-V in C-PCM": 26.7}, "energy_without_thermal_terms_by_ωB97M-V_kJ_per_mol": -56.6, "centre": "Si2", "centre's_charge": 1.79, "centre's_neighbours": [{"atoms": "Si2–N5", "group": "NH₂(Si), which leaves", "length_ang": 2.089, "bond_order": 0.35, "charge": -0.95, "hydrogen_bonds_accepted": 0}, {"atoms": "Si2–N1", "group": "NH₂", "length_ang": 1.719, "bond_order": 0.82, "charge": -1.04, "hydrogen_bonds_accepted": 0, "angle_from_the_leaving_atom": 88}, {"atoms": "Si2–N3", "group": "NH₂", "length_ang": 1.752, "bond_order": 0.73, "charge": -1.02, "hydrogen_bonds_accepted": 1, "angle_from_the_leaving_atom": 88}, {"atoms": "Si2–F4", "group": "F", "length_ang": 1.737, "bond_order": 0.46, "charge": -0.63, "hydrogen_bonds_accepted": 1, "angle_from_the_leaving_atom": 178}, {"atoms": "Si2–O7", "group": "OH", "length_ang": 1.658, "bond_order": 0.72, "charge": -0.97, "hydrogen_bonds_accepted": 0, "angle_from_the_leaving_atom": 88}]}, {"point": "saddle 3", "what": "Between the two ends of its descents, Si2–N5 breaks and H20 moves from O7 to O9.", "unstable_mode_per_cm": "138i", "that_mode_mostly_changes": ["Si2–N5"], "free_energy_at_25_C_kJ_per_mol": {"ωB97M-V": 22.0, "PBE0-D3(BJ)": 21.9, "r²SCAN-D4": 16.3, "LC-ωPBE-D3(BJ)": 26.9, "ωB97M-V in C-PCM": 20.3}, "energy_without_thermal_terms_by_ωB97M-V_kJ_per_mol": -52.9, "note": "By ωB97M-V, with the thermal terms, it lies under a neighbouring minimum, and so is no barrier from that side.", "centre": "Si2", "centre's_charge": 1.83, "centre's_neighbours": [{"atoms": "Si2–N5", "group": "NH₂(Si), which leaves", "length_ang": 2.423, "bond_order": 0.2, "charge": -0.98, "hydrogen_bonds_accepted": 0}, {"atoms": "Si2–N1", "group": "NH₂", "length_ang": 1.72, "bond_order": 0.8, "charge": -1.05, "hydrogen_bonds_accepted": 0, "angle_from_the_leaving_atom": 83}, {"atoms": "Si2–N3", "group": "NH₂", "length_ang": 1.743, "bond_order": 0.74, "charge": -1.02, "hydrogen_bonds_accepted": 1, "angle_from_the_leaving_atom": 82}, {"atoms": "Si2–F4", "group": "F", "length_ang": 1.676, "bond_order": 0.53, "charge": -0.64, "hydrogen_bonds_accepted": 0, "angle_from_the_leaving_atom": 177}, {"atoms": "Si2–O7", "group": "OH", "length_ang": 1.633, "bond_order": 0.79, "charge": -0.97, "hydrogen_bonds_accepted": 0, "angle_from_the_leaving_atom": 86}], "other_changing_bonds": [{"atoms": "O7–H20", "length_ang": 1.024, "bond_order": 0.65}, {"atoms": "O9–H20", "length_ang": 1.545, "bond_order": 0.2}]}, {"point": "the products' complex", "molecules": "SiH₄N₂OF⁻ + SiH₅N + 4 H₂O", "free_energy_at_25_C_kJ_per_mol": {"ωB97M-V": -25.9, "PBE0-D3(BJ)": -28.8, "r²SCAN-D4": -32.4, "LC-ωPBE-D3(BJ)": -20.9, "ωB97M-V in C-PCM": -23.7}, "energy_without_thermal_terms_by_ωB97M-V_kJ_per_mol": -105.1, "centre": "Si2", "centre's_charge": 1.85, "centre's_neighbours": [{"atoms": "Si2–N5", "group": "NH₂(Si), which leaves", "length_ang": 3.664, "bond_order": 0, "charge": -1.01, "hydrogen_bonds_accepted": 1}, {"atoms": "Si2–N1", "group": "NH₂", "length_ang": 1.734, "bond_order": 0.74, "charge": -1.04, "hydrogen_bonds_accepted": 1}, {"atoms": "Si2–N3", "group": "NH₂", "length_ang": 1.731, "bond_order": 0.75, "charge": -1.04, "hydrogen_bonds_accepted": 1}, {"atoms": "Si2–F4", "group": "F", "length_ang": 1.644, "bond_order": 0.58, "charge": -0.61, "hydrogen_bonds_accepted": 0}, {"atoms": "Si2–O8", "group": "O", "length_ang": 1.582, "bond_order": 0.98, "charge": -1.07, "hydrogen_bonds_accepted": 3}]}], "barrier": {"at_25_C_kJ_per_mol": {"ωB97M-V": 58.9, "PBE0-D3(BJ)": 56.0, "r²SCAN-D4": 52.5, "LC-ωPBE-D3(BJ)": 64.1, "ωB97M-V in C-PCM": 59.5}, "range_over_the_methods_kJ_per_mol": 11.6, "that_range_as_percent_of_ωB97M-V's_barrier": 20, "by_ωB97M-V_it_runs": "from the separate reactants to saddle 1", "its_parts_by_ωB97M-V_kJ_per_mol": {"energy_in_a_vacuum": -55.5, "the_continuum": 44.1, "zero_point_energy": 12.8, "thermal_enthalpy": -4.8, "minus_T_times_entropy": 62.3}, "the_same_rise_by_the_structures'_B3LYP-D4_kJ_per_mol": 56.5}, "rates": [{"celsius": 25, "barrier_by_ωB97M-V_kJ_per_mol": 58.9, "log10_of_the_rate_per_second_with_1_mol_per_L_of_etchant": {"ωB97M-V": 2.5, "PBE0-D3(BJ)": 3.0, "r²SCAN-D4": 3.6, "LC-ωPBE-D3(BJ)": 1.6, "ωB97M-V in C-PCM": 2.4}, "log10_of_the_dilute_rate_constant_from_the_separate_reactants_by_ωB97M-V_L_per_mol_s": 2.5}, {"celsius": 80, "barrier_by_ωB97M-V_kJ_per_mol": 70.2, "log10_of_the_rate_per_second_with_1_mol_per_L_of_etchant": {"ωB97M-V": 2.5, "PBE0-D3(BJ)": 2.9, "r²SCAN-D4": 3.4, "LC-ωPBE-D3(BJ)": 1.7, "ωB97M-V in C-PCM": 2.4}}], "another_path": {"mechanism": "associative: the centre takes a new group, and the bond breaks afterwards", "points": ["the reactants' complex", {"point": "saddle 4", "what": "Between the two ends of its descents, Si2–O9 forms.", "unstable_mode_per_cm": "110i", "that_mode_mostly_changes": ["Si2–O9"], "free_energy_at_25_C_kJ_per_mol": {"ωB97M-V": 59.3, "PBE0-D3(BJ)": 60.2, "r²SCAN-D4": 54.3, "LC-ωPBE-D3(BJ)": 66.4, "ωB97M-V in C-PCM": 59.4}, "energy_without_thermal_terms_by_ωB97M-V_kJ_per_mol": -14.2, "centre": "Si2", "centre's_charge": 1.84, "centre's_neighbours": [{"atoms": "Si2–N5", "group": "NH(Si), which leaves", "length_ang": 1.71, "bond_order": 0.78, "charge": -1.2, "hydrogen_bonds_accepted": 0}, {"atoms": "Si2–N1", "group": "NH₂", "length_ang": 1.738, "bond_order": 0.74, "charge": -1.02, "hydrogen_bonds_accepted": 1, "angle_from_the_leaving_atom": 115}, {"atoms": "Si2–N3", "group": "NH₂", "length_ang": 1.713, "bond_order": 0.82, "charge": -1.05, "hydrogen_bonds_accepted": 0, "angle_from_the_leaving_atom": 115}, {"atoms": "Si2–F4", "group": "F", "length_ang": 1.647, "bond_order": 0.57, "charge": -0.61, "hydrogen_bonds_accepted": 0, "angle_from_the_leaving_atom": 101}, {"atoms": "Si2–O9", "group": "OH₂", "length_ang": 2.735, "bond_order": 0.09, "charge": -0.82, "hydrogen_bonds_accepted": 0, "angle_from_the_leaving_atom": 81}]}, {"point": "intermediate 3", "what": "an adduct", "molecules": "Si₂H₁₀N₃OF + OH⁻ + 3 H₂O", "free_energy_at_25_C_kJ_per_mol": {"ωB97M-V": 53.6, "PBE0-D3(BJ)": 50.1, "r²SCAN-D4": 42.1, "LC-ωPBE-D3(BJ)": 55.6, "ωB97M-V in C-PCM": 50.1}, "energy_without_thermal_terms_by_ωB97M-V_kJ_per_mol": -26.3, "centre": "Si2", "centre's_charge": 1.78, "centre's_neighbours": [{"atoms": "Si2–N5", "group": "NH(Si), which leaves", "length_ang": 1.743, "bond_order": 0.72, "charge": -1.19, "hydrogen_bonds_accepted": 0}, {"atoms": "Si2–N1", "group": "NH₂", "length_ang": 1.726, "bond_order": 0.8, "charge": -1.05, "hydrogen_bonds_accepted": 0, "angle_from_the_leaving_atom": 123}, {"atoms": "Si2–N3", "group": "NH₂", "length_ang": 1.764, "bond_order": 0.71, "charge": -1.0, "hydrogen_bonds_accepted": 1, "angle_from_the_leaving_atom": 116}, {"atoms": "Si2–F4", "group": "F", "length_ang": 1.726, "bond_order": 0.47, "charge": -0.65, "hydrogen_bonds_accepted": 0, "angle_from_the_leaving_atom": 91}, {"atoms": "Si2–O9", "group": "OH₂", "length_ang": 1.928, "bond_order": 0.39, "charge": -0.74, "hydrogen_bonds_accepted": 0, "angle_from_the_leaving_atom": 88}]}, {"point": "saddle 5", "what": "Between the two ends of its descents, H22 moves from O8 to O7 and H23 moves from O9 to O8.", "unstable_mode_per_cm": "865i", "that_mode_mostly_changes": ["O7–H22", "O8–H22"], "free_energy_at_25_C_kJ_per_mol": {"ωB97M-V": 46.5, "PBE0-D3(BJ)": 41.4, "r²SCAN-D4": 31.1, "LC-ωPBE-D3(BJ)": 46.4, "ωB97M-V in C-PCM": 43.1}, "energy_without_thermal_terms_by_ωB97M-V_kJ_per_mol": -25.9, "note": "By ωB97M-V, with the thermal terms, it lies under a neighbouring minimum, and so is no barrier from that side.", "centre": "Si2", "centre's_charge": 1.78, "centre's_neighbours": [{"atoms": "Si2–N5", "group": "NH(Si), which leaves", "length_ang": 1.746, "bond_order": 0.72, "charge": -1.19, "hydrogen_bonds_accepted": 0}, {"atoms": "Si2–N1", "group": "NH₂", "length_ang": 1.762, "bond_order": 0.71, "charge": -1.01, "hydrogen_bonds_accepted": 1, "angle_from_the_leaving_atom": 116}, {"atoms": "Si2–N3", "group": "NH₂", "length_ang": 1.729, "bond_order": 0.8, "charge": -1.05, "hydrogen_bonds_accepted": 0, "angle_from_the_leaving_atom": 120}, {"atoms": "Si2–F4", "group": "F", "length_ang": 1.733, "bond_order": 0.46, "charge": -0.65, "hydrogen_bonds_accepted": 0, "angle_from_the_leaving_atom": 90}, {"atoms": "Si2–O9", "group": "OH₂", "length_ang": 1.91, "bond_order": 0.4, "charge": -0.76, "hydrogen_bonds_accepted": 0, "angle_from_the_leaving_atom": 91}], "other_changing_bonds": [{"atoms": "O7–H22", "length_ang": 1.264, "bond_order": 0.39}, {"atoms": "O8–H22", "length_ang": 1.172, "bond_order": 0.47}, {"atoms": "O8–H23", "length_ang": 1.43, "bond_order": 0.26}, {"atoms": "O9–H23", "length_ang": 1.069, "bond_order": 0.59}]}, "intermediate 1", "saddle 2", "intermediate 2", "saddle 3", "the products' complex"], "barrier_at_25_C_kJ_per_mol": {"ωB97M-V": 59.3, "PBE0-D3(BJ)": 60.2, "r²SCAN-D4": 54.3, "LC-ωPBE-D3(BJ)": 66.4, "ωB97M-V in C-PCM": 59.4}}, "other_minima": [{"point": "intermediate 4", "what": "an adduct", "molecules": "Si₂H₉N₃OF⁻ + 4 H₂O", "free_energy_at_25_C_kJ_per_mol": {"ωB97M-V": -17.7, "PBE0-D3(BJ)": -16.7, "r²SCAN-D4": -25.1, "LC-ωPBE-D3(BJ)": -15.1, "ωB97M-V in C-PCM": -16.2}, "energy_without_thermal_terms_by_ωB97M-V_kJ_per_mol": -102.4, "centre": "Si2", "centre's_charge": 1.77, "centre's_neighbours": [{"atoms": "Si2–N5", "group": "NH(Si), which leaves", "length_ang": 1.749, "bond_order": 0.73, "charge": -1.18, "hydrogen_bonds_accepted": 0}, {"atoms": "Si2–N1", "group": "NH₃", "length_ang": 2.092, "bond_order": 0.35, "charge": -0.77, "hydrogen_bonds_accepted": 0, "angle_from_the_leaving_atom": 87}, {"atoms": "Si2–N3", "group": "NH₂", "length_ang": 1.763, "bond_order": 0.72, "charge": -1.01, "hydrogen_bonds_accepted": 1, "angle_from_the_leaving_atom": 122}, {"atoms": "Si2–F4", "group": "F", "length_ang": 1.74, "bond_order": 0.46, "charge": -0.65, "hydrogen_bonds_accepted": 0, "angle_from_the_leaving_atom": 90}, {"atoms": "Si2–O7", "group": "O", "length_ang": 1.624, "bond_order": 0.84, "charge": -1.04, "hydrogen_bonds_accepted": 3, "angle_from_the_leaving_atom": 120}]}], "net_reaction": {"about": "That bond's reaction with the neutral reagent, between separate molecules in the continuum with no explicit water, each at 1 mol/L but for water, which is pure. Against eight measured equilibria, ωB97M-V's net reactions are 28 kJ/mol (109%) too favourable for the four in which HF replaces a borate's OH, and 6 (47%) off on average for the rest.", "smiles": "N[Si](N)(F)N[SiH3] + O >> N[SiH3] + N[Si](N)(O)F", "free_energy_at_25_C_kJ_per_mol": {"ωB97M-V": -39.7, "PBE0-D3(BJ)": -36.4, "r²SCAN-D4": -41.8, "LC-ωPBE-D3(BJ)": -35.8, "CCSD(T)": -38.2, "ωB97M-V in C-PCM": -43.9}, "energy_without_thermal_terms_by_ωB97M-V_kJ_per_mol": -24.5}, "other_saddles_or_held_points": {"about": "These are the structures' own B3LYP-D4 energies, with no thermal terms, above the reactants' complex. None is on the paths above.", "list": [{"between": ["intermediate 4", "intermediate 1"], "is_a_saddle": true, "energy_kJ_per_mol": -3.9, "changing_bonds_ang": ["N–H 1.29", "O–H 1.23"]}, {"between": ["intermediate 1", "an adduct"], "is_a_saddle": true, "energy_kJ_per_mol": 0.1, "changing_bonds_ang": ["N–H 1.31", "O–H 1.20"]}]}, "starts_in_the_search": 8547, "series": ["Si–NHSiH₃, with NH₂ or F on the centre, in which what changes is the number of F groups on the centre", "Si(NH₂)₂F–NHSiH₃ with each etchant"], "structures_ang": {"the separate cluster": ["N 1.978 -0.869 -0.623", "Si 0.960 0.347 0.002", "N 0.680 -0.005 1.632", "F 1.819 1.703 -0.305", "N -0.572 0.676 -0.695", "Si -2.114 -0.007 -0.296", "H 1.685 -1.843 -0.571", "H 2.507 -0.700 -1.476", "H 1.382 -0.459 2.212", "H -0.009 0.494 2.191", "H -0.570 1.290 -1.511", "H -3.070 0.368 -1.366", "H -2.635 0.493 1.004", "H -2.042 -1.488 -0.196"], "the reactants' complex": ["N 0.821 2.240 -1.043", "Si 1.031 1.365 0.418", "N -0.288 1.767 1.428", "F 2.458 1.776 1.111", "N 1.196 -0.310 0.196", "Si 2.594 -1.325 0.325", "O -1.283 -2.015 0.002", "O -2.539 0.284 0.224", "O -1.661 1.291 -2.213", "O -0.594 -1.950 2.547", "O -0.795 -1.430 -2.570", "H 0.671 3.248 -0.975", "H 1.495 2.056 -1.788", "H -0.636 2.727 1.414", "H -0.280 1.422 2.388", "H 0.330 -0.831 0.009", "H 2.269 -2.628 -0.303", "H 3.754 -0.714 -0.372", "H 3.005 -1.572 1.733", "H -1.859 -2.790 -0.066", "H -1.860 0.808 0.705", "H -2.115 -0.633 0.142", "H -2.097 0.959 -1.391", "H -0.809 1.658 -1.875", "H -0.853 -1.983 1.568", "H 0.069 -1.245 2.594", "H -0.961 -1.684 -1.613", "H -1.061 -0.488 -2.596"], "saddle 1": ["N -0.505 1.421 -0.871", "Si -0.812 0.078 0.164", "N 0.016 -1.337 -0.374", "F -2.389 -0.222 -0.195", "N -0.896 0.274 1.861", "Si -2.258 0.597 2.872", "O 2.822 0.069 -1.759", "O -0.669 -2.094 -2.977", "O 0.428 0.491 -3.388", "O 1.944 0.743 0.611", "O 1.927 -0.389 2.890", "H 0.309 1.978 -0.614", "H -1.305 2.035 -1.035", "H -0.085 -2.147 0.240", "H 1.012 -1.194 -0.545", "H -0.006 0.128 2.352", "H -1.762 1.061 4.192", "H -3.121 1.648 2.274", "H -3.123 -0.594 3.104", "H 2.060 0.196 -2.359", "H -1.633 -2.083 -3.070", "H -0.500 -1.872 -2.018", "H 0.049 0.858 -2.546", "H 0.053 -0.416 -3.418", "H 2.062 1.689 0.780", "H 2.490 0.365 -0.846", "H 1.976 0.056 1.952", "H 1.919 -1.342 2.720"], "intermediate 1": ["N -0.190 -2.251 -0.345", "Si 0.193 -0.547 -0.614", "N 1.421 -0.048 -1.782", "F -1.003 -0.527 -1.921", "N -0.763 0.677 0.185", "Si -2.216 1.382 -0.389", "O 0.065 -1.162 3.108", "O 1.599 2.711 -1.629", "O -2.108 -2.326 1.648", "O 1.360 -0.508 0.756", "O 2.428 2.024 1.024", "H -0.561 -2.757 -1.148", "H 0.528 -2.820 0.103", "H 2.389 -0.276 -1.559", "H 1.238 -0.292 -2.754", "H -0.425 1.017 1.081", "H -2.656 2.376 0.633", "H -2.079 2.124 -1.673", "H -3.343 0.424 -0.562", "H 0.569 -0.908 2.296", "H 0.697 3.064 -1.592", "H 1.480 1.716 -1.731", "H -2.757 -1.633 1.455", "H -1.461 -2.292 0.877", "H 2.105 -1.118 0.660", "H -0.753 -1.562 2.743", "H 2.183 2.404 0.154", "H 2.061 1.107 0.976"], "saddle 2": ["N 0.695 -2.517 1.656", "Si 0.827 -0.925 0.997", "N 0.130 0.503 1.748", "F 2.294 -0.673 1.916", "N -0.727 -1.182 -0.121", "Si -0.568 -2.209 -1.549", "O 1.699 -0.668 -0.448", "O -1.706 3.362 0.258", "O -1.669 0.990 -1.011", "O 0.798 1.514 -1.962", "O 1.118 2.834 0.536", "H -0.100 -3.131 1.514", "H 1.295 -2.829 2.413", "H 0.433 0.676 2.705", "H -0.878 0.630 1.690", "H -1.487 -1.538 0.470", "H -1.909 -2.767 -1.865", "H -0.118 -1.396 -2.699", "H 0.364 -3.342 -1.346", "H 2.647 -0.555 -0.292", "H -0.745 3.400 0.442", "H -1.789 2.488 -0.215", "H 1.126 2.552 -0.404", "H -2.385 0.760 -1.620", "H 1.211 0.732 -1.532", "H -0.164 1.390 -1.732", "H -1.195 -0.104 -0.544", "H 0.801 2.006 0.998"], "intermediate 2": ["N 0.031 -2.158 1.918", "Si 0.294 -0.669 1.101", "N -0.501 0.844 1.489", "F 1.610 -0.282 2.167", "N -1.343 -1.131 -0.113", "Si -1.069 -2.388 -1.354", "O 1.244 -0.686 -0.257", "O 3.046 1.994 1.412", "O 0.770 1.105 -2.069", "O 0.838 2.824 -0.078", "O -1.802 1.125 -1.938", "H 0.560 -2.388 2.754", "H -0.768 -2.768 1.790", "H -1.503 0.932 1.338", "H -0.275 1.220 2.409", "H -2.152 -1.357 0.477", "H -2.387 -2.947 -1.746", "H -0.436 -1.756 -2.526", "H -0.230 -3.471 -0.804", "H 1.066 -0.012 -1.001", "H 2.337 2.377 0.842", "H 2.644 1.160 1.725", "H -0.787 1.152 -2.063", "H 1.239 1.080 -2.914", "H 0.302 2.216 0.495", "H 0.904 2.283 -0.923", "H -1.605 -0.263 -0.621", "H -2.025 1.963 -1.510"], "saddle 3": ["N 1.114 -1.609 1.972", "Si 1.199 0.033 1.467", "N 0.081 1.219 2.084", "F 2.470 0.470 2.469", "N -0.718 -0.593 0.125", "Si -2.124 -1.331 0.876", "O 1.924 0.425 0.057", "O 0.548 -2.338 -2.114", "O 1.090 0.180 -2.359", "O -0.265 3.280 0.149", "O -0.900 1.798 -2.134", "H 1.908 -1.973 2.495", "H 0.713 -2.335 1.387", "H -0.898 0.961 2.180", "H 0.381 1.651 2.958", "H -0.940 0.283 -0.355", "H -3.301 -1.366 -0.031", "H -1.766 -2.715 1.256", "H -2.486 -0.544 2.079", "H 1.550 0.312 -0.890", "H 0.789 -1.367 -2.304", "H -0.160 -2.550 -2.739", "H -0.094 1.189 -2.305", "H 1.806 0.444 -2.954", "H -0.113 2.575 0.831", "H -0.489 2.781 -0.670", "H -0.314 -1.212 -0.592", "H -1.004 2.331 -2.935"], "the products' complex": ["N -1.383 0.407 1.906", "Si -1.780 0.785 0.261", "N -2.760 -0.474 -0.410", "F -2.700 2.133 0.457", "N 1.355 -1.111 0.197", "Si 2.903 -1.311 -0.555", "O 0.939 1.934 2.627", "O -0.537 1.083 -0.671", "O 1.561 2.514 -0.061", "O -0.848 -2.620 -0.865", "O -0.317 -0.401 -2.885", "H -1.012 -0.529 2.075", "H -2.109 0.588 2.601", "H -3.561 -0.784 0.141", "H -3.051 -0.369 -1.383", "H 1.335 -1.196 1.215", "H 3.454 -2.629 -0.151", "H 3.914 -0.273 -0.203", "H 2.711 -1.276 -2.024", "H 0.117 1.420 2.421", "H 0.823 -0.272 -0.075", "H 0.729 2.005 -0.321", "H 1.386 3.434 -0.308", "H 1.255 2.210 1.739", "H -1.552 -1.954 -0.667", "H -0.033 -2.218 -0.475", "H -0.442 -1.287 -2.502", "H -0.395 0.192 -2.085"], "saddle 4": ["N 0.418 2.216 0.897", "Si 1.316 1.115 -0.102", "N 1.734 1.560 -1.703", "F 2.775 1.187 0.659", "N 0.913 -0.534 0.103", "Si 1.853 -1.760 0.876", "O -1.681 -2.185 -0.536", "O -2.623 -0.155 0.781", "O -1.173 1.137 -1.236", "O -0.978 -1.170 -2.760", "O -0.896 0.729 2.865", "H 0.987 2.929 1.357", "H -0.374 2.674 0.447", "H 2.274 2.418 -1.816", "H 1.006 1.523 -2.413", "H -0.022 -0.857 -0.170", "H 1.128 -3.045 0.724", "H 3.204 -1.897 0.271", "H 2.058 -1.513 2.330", "H -1.142 -2.891 -0.155", "H -2.047 0.058 1.546", "H -2.238 -0.999 0.365", "H -1.756 0.785 -0.523", "H -1.136 0.399 -1.888", "H -1.689 -1.354 -3.390", "H -1.248 -1.657 -1.883", "H -0.372 1.260 2.199", "H -0.292 0.029 3.153"], "intermediate 3": ["N 0.414 0.939 2.627", "Si 0.866 0.435 1.038", "N 0.681 -1.251 0.554", "F 2.507 0.168 1.499", "N 1.367 1.540 -0.213", "Si 2.982 1.855 -0.708", "O -2.797 -0.840 1.402", "O 0.874 -1.345 -2.200", "O -0.958 0.760 0.504", "O -3.334 -1.496 -0.968", "O -1.544 0.090 -1.949", "H 1.133 1.139 3.314", "H -0.430 1.476 2.798", "H 1.362 -1.887 0.967", "H -0.246 -1.660 0.660", "H 0.645 2.022 -0.744", "H 2.917 2.772 -1.879", "H 3.816 2.525 0.327", "H 3.725 0.639 -1.136", "H -3.585 -0.415 1.771", "H 0.761 -2.272 -2.459", "H 0.866 -1.352 -1.193", "H -1.663 0.200 0.971", "H -1.141 0.583 -0.480", "H -3.156 -2.435 -1.118", "H -3.064 -1.157 0.427", "H -2.244 -0.591 -1.626", "H -0.752 -0.440 -2.186"], "saddle 5": ["N 0.307 2.127 0.940", "Si 1.002 1.046 -0.266", "N 1.598 1.588 -1.796", "F 2.572 1.164 0.457", "N 0.950 -0.658 0.112", "Si 2.138 -1.555 0.966", "O -2.283 -2.148 -0.555", "O -2.511 0.050 0.461", "O -0.738 0.944 -1.047", "O -1.082 -1.171 -2.666", "O -0.950 0.573 2.874", "H 0.982 2.721 1.419", "H -0.474 2.707 0.635", "H 2.532 1.978 -1.868", "H 0.978 1.958 -2.510", "H 0.107 -1.173 -0.129", "H 1.641 -2.955 1.080", "H 3.462 -1.614 0.287", "H 2.390 -1.070 2.352", "H -1.689 -2.702 -0.029", "H -2.109 0.073 1.351", "H -2.402 -1.039 0.040", "H -1.506 0.632 -0.372", "H -0.801 0.265 -1.775", "H -1.755 -1.071 -3.356", "H -1.556 -1.622 -1.887", "H -0.441 1.123 2.205", "H -0.364 -0.172 3.076"], "intermediate 4": ["N -1.498 0.588 1.312", "Si -0.357 -0.398 -0.138", "N -1.399 0.367 -1.336", "F 0.441 -1.300 -1.394", "N -0.797 -1.897 0.649", "Si -0.389 -3.477 0.106", "O 0.943 0.437 0.362", "O 0.472 3.043 0.588", "O 0.128 2.546 -2.338", "O 1.711 -0.024 2.819", "O 2.533 1.261 -1.524", "H -1.450 1.600 1.163", "H -1.107 0.421 2.243", "H 1.603 -0.977 2.954", "H -2.307 0.726 -1.046", "H -1.332 -1.864 1.513", "H -0.960 -4.439 1.091", "H 1.073 -3.744 0.036", "H -0.958 -3.828 -1.224", "H -2.488 0.329 1.351", "H 0.670 2.058 0.566", "H 0.285 3.226 -0.351", "H -0.458 1.815 -1.997", "H 1.412 0.133 1.864", "H -1.521 -0.163 -2.198", "H 1.028 2.180 -2.199", "H 2.779 0.510 -2.082", "H 1.945 0.869 -0.791"]}, "run_times": ["search by a learned potential (OrbMol-v2) plus a model of solvation (28 atoms): 641 s on 32 vCPUs (AMD EPYC).", "convergence of saddles, with the descents to their ends, by B3LYP-D4 in C-PCM water, in PySCF, 8 runs (28 atoms): 440 to 1,039 s each on 8 vCPUs (AMD EPYC, Intel Xeon).", "relaxation of the lowest candidates by B3LYP-D4 in C-PCM water, in PySCF, 9 runs (28 atoms): 46 to 648 s each on 8 vCPUs (AMD EPYC, Intel Xeon).", "vibrations by B3LYP-D4 in C-PCM water, in PySCF, 12 runs (14 to 28 atoms): 147 to 1,303 s each on 16 vCPUs (AMD EPYC, Intel Xeon).", "def2-TZVPD single points in PySCF, in four functionals in SMD water, and in ωB97M-V also in C-PCM and a vacuum, 17 runs (3 to 28 atoms): 18 to 1,193 s each on 4 vCPUs (AMD EPYC, Intel Xeon).", "search by a learned potential (OrbMol-v2) plus a model of solvation, 2 runs (14 atoms): 185 to 384 s each on 16 vCPUs (AMD EPYC).", "relaxation of the lowest candidates by B3LYP-D4 in C-PCM water, in PySCF, 5 runs (3 to 14 atoms): 17 to 169 s each on 4 vCPUs (AMD EPYC).", "search by a learned potential (OrbMol-v2) plus a model of solvation, with no result as it stopped with an error: 64 s on 16 vCPUs (AMD EPYC).", "vibrations by B3LYP-D4 in C-PCM water, in PySCF, 4 runs (3 to 14 atoms): 7 to 258 s each on 4 vCPUs (AMD EPYC, Intel Xeon).", "search by a learned potential (OrbMol-v2) plus a model of solvation, 3 runs (3 to 10 atoms): 10 to 41 s each on 4 vCPUs (AMD EPYC)."]}